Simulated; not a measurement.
{"formula": "Ti3NbZn2", "space_group": "P4/mmm", "property": "Bader charges", "method": {"name": "r²SCAN, with Bader's analysis of the density", "program": "our DFT code", "known_error": "In our tests on over 100 crystals, our DFT code's and VASP's mean charges of an element differed by 0.01 e in the median, and by about 0.3 e at most, in perchlorates, where our DFT code's match a calculation with all the electrons."}, "notes": ["Sites are numbered by element in the order of the structure's list, and are given only where an element's atoms differ by 0.05 e or more.", "A Bader charge is not an oxidation state: in a salt it's usually smaller, and in an alloy it also counts how the atoms share the space.", "Our own script averages the atoms' charges, and gives any maximum of the density on a bond between two like atoms of a non-metal or metalloid to those atoms.", "Electrons between the atoms, as in an electride, count as an atom's unless the density has a maximum there.", "The remaining notes are on the crystal's structure and ground state.", "r²SCAN can give a metal moments that are too large, or that the real one lacks, and can choose the wrong order."], "values": {"mean_charges_e": {"Ti": 0.94, "Nb": -0.72, "Zn": -1.06}, "charges_of_unlike_sites_e": {"Ti1": 1.02, "Ti2": 0.91}, "mean_basin_volumes_Å3": {"Ti": 12.5, "Nb": 21.7, "Zn": 19.2}}, "structure": {"cell": {"a": 3.259, "c": 9.205}, "sites": [["Ti", "1a", 0, 0, 0], ["Ti", "2g", 0, 0, 0.3268], ["Nb", "1d", 0.5, 0.5, 0.5], ["Zn", "2h", 0.5, 0.5, 0.1641]], "relaxed_in": "r²SCAN", "starting_structure": "a calculated one from the Alexandria database"}, "ground_state": {"method": "r²SCAN", "program": "our DFT code", "energy_above_hull_meV_per_atom": 32, "magnetic_order": "antiferromagnetic"}, "run_times": {"this_property": ["Our DFT code, r²SCAN single point with Bader charges (12 atoms, 512 k-points, spin-polarised): 22 s on 16 vCPUs (AMD EPYC)."]}}